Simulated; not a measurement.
{"material": "amorphous SiO₂/largely crystalline HfO₂ with an oxide layer of 75% Ho and 25% U", "family": "dipole layers between amorphous silica and largely crystalline hafnia", "design": {"dopant": "U", "codopant": "Ho", "share": 75}, "added_cations_1e14_per_cm2": {"Ho": 5.44, "U": 1.81}, "method": "Learned potentials made this structure. NEP89 quenched the two films, and PET-MAD relaxed them, and then, with every mass set to 25 u, melted the middle of the stack at 5000 K, held it at 3200 K for 4.5 ps, cooled it to 1400 K in 9 ps and then to 100 K, and relaxed it. r²SCAN in our DFT code at 500 eV (PAW, Γ point, dipole correction) then relaxed it for up to 12 steps, towards 0.12 eV/Å. Atoms tagged 0 stayed where the potentials put them, and those tagged 2 moved as one body. The undoped stacks' and crystalline oxides' values were calculated beforehand in our DFT code, with the same PAW files. A threshold shift is the vacuum step of a blank, which is the same stack with a layer of HfO₂, less this stack's. The learned potential is poor for open 4f shells, so it melted Y in place of Ho, and only the DFT relaxation tells the two apart. There Ho is trivalent, with its 4f electrons held in the core, so their levels are left out of the gap.", "check_against_measurements": "This method missed its check: for six elements, differences between mean shifts were 0.32 V off, where 0.25 was allowed and predicting no change gives 0.44. That supports a large change's direction, and not its size. The other quantities are unchecked. No measured shift was compared for Ho. No measured shift was compared for U.", "limits": "There is no silicon channel, gate metal or fixed charge, and the layer was put at the interface by hand. The potentials have no explicit long-range electrostatics. PET-MAD's energies favour large dipoles more than r²SCAN's do, so it probably exaggerates differences between layers. The slab's free faces can set its gap. The melt's height is fixed by an assumed volume for each oxide, which the added thickness mostly repeats.", "note": "This is one small glass. Its step scatters from glass to glass by 0.6 to 1.2 V, depending on the layer, so only the mean of many is a prediction. A state's shares are as our DFT code divides it among the atoms, and another division would give other shares.", "caution": "Some of these results are doubtful; see the notes after them.", "zero_of_the_shifts": "The blank only adds HfO₂ to HfO₂, which should shift nothing, yet its vacuum step lies 0.26 ± 0.05 V from that of the stack with no layer, for an unknown cause. So the zero of these shifts is unsure by about that much, and those from the blank were mostly more negative than the measured ones. This layer's mean shift is negative from the blank and positive from the stack with no layer, so the calculation doesn't show which way it moves a threshold.", "threshold_shift_of_all_cells_V": {"mean": -0.225, "standard_error": 0.073, "cells": 126, "mean_from_the_stack_with_no_layer": 0.042}, "r2SCAN": {"vacuum_step_hafnia_less_silica_eV": -2.047, "slab_gap_eV": 1.45, "highest_filled_state_shares": {"O": 0.93, "Si": 0.04, "Hf": 0.0, "Ho": 0.03, "U": 0.0}, "lowest_empty_state_shares": {"O": 0.14, "Si": 0.0, "Hf": 0.02, "Ho": 0.0, "U": 0.85}, "threshold_shift_V": 0.193, "largest_force_left_eV_per_angstrom": 1.304, "dopants": {"Ho": {"effective_coordination_number": 5.58, "oxygen_bond_angstrom": 2.253, "share_of_its_oxygens_on_Si": 0.4, "share_of_its_oxygens_on_Hf": 0.6}, "U": {"effective_coordination_number": 5.28, "oxygen_bond_angstrom": 2.081, "share_of_its_oxygens_on_Si": 0.0, "share_of_its_oxygens_on_Hf": 0.77}}, "Si_O_Si_bridges": 43, "oxygens_on_one_Si": 10, "O_O_bonds": 0}, "structure_from_the_learned_potentials": {"cell_angstrom": [10.5, 10.5, 30.0], "elements": "O O O O O O O O O O Si O O Si O Si O Si Si Si O O Si O Si Si O O O O O O O O O Si Si Si Si O O O O Si Si Si Si O O O O O O Si O Si Si Si O Si Si O O O Si O O O O O O O Hf O O Hf O O O Hf Hf O Hf O Hf Hf Hf Hf O Hf O O Hf O O O Hf Hf Hf O O O O O O O O O O O O Hf Hf O Hf Hf O O O Hf O O Hf O O O O O Hf O O O O O O Hf O O Hf O O O O Hf O Ho U Ho U O O O Ho O O Ho Ho O O O O O O O O O Ho", "tags": "00000010100110011001011100111000000101111111001101010010101110101011111111121122221111221121212211222221111222121122121111112121212212212211222211111111111111111111111", "positions_angstrom": [[5.554, 1.892, 6.464], [6.562, 4.452, 5.956], [10.26, 9.547, 7.902], [0.335, 1.472, 9.02], [4.855, 10.169, 7.829], [3.696, 0.195, 5.488], [9.874, 3.937, 11.92], [0.95, 10.071, 5.575], [0.723, 8.342, 12.633], [6.982, 8.707, 7.93], [5.445, 3.518, 6.758], [3.239, 6.964, 13.843], [4.713, 3.033, 16.999], [2.313, 3.588, 6.392], [0.058, 5.784, 8.167], [3.69, 6.607, 9.664], [3.364, 3.402, 11.952], [0.138, 5.9, 6.553], [1.889, 1.726, 8.624], [4.347, 7.171, 12.614], [4.656, 7.613, 8.734], [2.153, 6.76, 9.15], [0.037, 5.38, 12.342], [8.039, 3.777, 9.872], [2.177, 0.62, 5.948], [10.296, 10.442, 9.23], [7.343, 4.362, 12.325], [1.99, 0.019, 12.652], [8.188, 1.923, 11.721], [8.821, 9.131, 5.871], [3.919, 3.954, 6.3], [5.776, 3.847, 8.348], [0.394, 7.495, 6.203], [2.238, 0.575, 7.556], [6.264, 9.827, 5.688], [5.747, 9.769, 11.815], [7.304, 8.705, 6.316], [4.65, 3.697, 15.47], [0.917, 5.767, 9.566], [1.507, 5.11, 13.046], [8.823, 0.053, 9.923], [6.339, 5.689, 10.305], [3.651, 7.226, 11.17], [2.956, 3.708, 10.451], [7.601, 5.665, 6.398], [6.919, 4.729, 9.152], [8.504, 0.384, 11.489], [5.089, 8.606, 12.787], [7.612, 5.646, 8.021], [3.87, 4.966, 9.785], [9.173, 5.46, 5.952], [9.809, 10.362, 12.312], [2.057, 3.175, 7.94], [10.387, 9.056, 6.359], [0.836, 9.744, 10.273], [5.102, 0.3, 6.344], [6.706, 5.795, 11.908], [5.566, 8.991, 8.694], [1.468, 4.336, 10.127], [0.812, 9.771, 11.891], [8.393, 3.502, 11.451], [7.103, 7.134, 5.861], [5.31, 5.908, 12.735], [1.957, 2.213, 5.526], [2.343, 5.589, 14.338], [1.336, 4.87, 6.042], [5.745, 9.413, 10.231], [7.535, 7.118, 12.143], [5.047, 0.632, 12.141], [0.088, 6.234, 10.901], [2.876, 2.096, 9.873], [7.376, 9.91, 12.159], [4.755, 3.156, 19.076], [10.04, 1.225, 14.889], [1.231, 7.115, 20.799], [1.328, 7.346, 22.98], [9.719, 6.153, 13.468], [8.296, 4.564, 20.565], [8.327, 5.981, 24.455], [10.078, 4.682, 24.084], [4.83, 2.097, 22.983], [4.83, 5.978, 24.452], [10.091, 5.626, 20.298], [8.25, 1.861, 20.794], [2.78, 0.217, 17.053], [8.417, 8.396, 19.301], [6.576, 9.93, 24.082], [6.58, 4.685, 24.082], [1.263, 9.803, 20.644], [6.607, 0.494, 20.388], [6.576, 8.458, 22.69], [9.852, 1.695, 18.849], [1.327, 2.096, 22.984], [4.865, 4.552, 20.597], [1.326, 8.786, 24.505], [8.326, 0.728, 24.459], [10.394, 7.221, 16.409], [10.067, 0.462, 20.422], [10.076, 9.932, 24.083], [3.079, 3.207, 22.698], [10.078, 3.208, 22.696], [8.325, 8.787, 24.502], [4.831, 3.538, 24.509], [6.814, 9.567, 18.829], [9.998, 9.624, 18.724], [4.903, 7.09, 20.71], [9.927, 4.329, 18.661], [4.824, 0.728, 24.454], [10.078, 8.457, 22.692], [3.078, 8.459, 22.692], [2.99, 7.165, 18.91], [8.327, 7.346, 22.977], [3.063, 5.701, 20.326], [8.367, 9.808, 20.748], [4.827, 7.346, 22.978], [3.079, 4.682, 24.085], [1.333, 1.808, 20.782], [1.328, 5.977, 24.453], [8.578, 6.666, 16.266], [6.576, 5.668, 20.394], [1.297, 4.614, 20.541], [5.058, 7.494, 17.143], [1.34, 8.4, 19.169], [3.19, 4.346, 14.976], [8.329, 3.539, 24.509], [8.479, 7.105, 20.839], [10.075, 5.929, 22.497], [4.796, 1.808, 20.833], [8.328, 2.095, 22.984], [6.449, 1.788, 18.828], [1.327, 3.535, 24.512], [3.07, 0.68, 22.498], [6.875, 7.032, 18.874], [3.078, 5.931, 22.498], [10.073, 0.679, 22.499], [3.037, 0.525, 20.435], [4.827, 8.786, 24.506], [6.575, 0.68, 22.498], [8.297, 3.1, 18.99], [4.859, 9.767, 20.407], [1.325, 0.727, 24.457], [6.579, 5.93, 22.495], [6.58, 3.208, 22.695], [3.076, 9.933, 24.083], [3.196, 1.682, 18.772], [9.035, 8.118, 13.254], [4.898, 8.488, 18.747], [6.71, 5.901, 16.88], [9.713, 0.777, 16.624], [8.212, 2.436, 16.986], [3.131, 4.36, 18.78], [2.956, 0.16, 15.113], [3.523, 1.606, 13.144], [2.94, 9.668, 18.881], [6.561, 4.402, 18.628], [6.246, 1.316, 16.545], [1.306, 3.084, 18.866], [7.998, 10.387, 16.366], [4.783, 10.261, 17.258], [10.199, 7.109, 18.595], [5.741, 4.842, 15.399], [10.18, 8.721, 15.174], [5.004, 2.311, 14.694], [1.414, 6.319, 15.47], [1.172, 1.52, 17.048], [1.561, 8.941, 16.937], [1.879, 8.895, 14.479]]}, "structure_after_r2SCAN": {"cell_angstrom": [10.5, 10.5, 30.0], "elements": "O O O O O O O O O O Si O O Si O Si O Si Si Si O O Si O Si Si O O O O O O O O O Si Si Si Si O O O O Si Si Si Si O O O O O O Si O Si Si Si O Si Si O O O Si O O O O O O O Hf O O Hf O O O Hf Hf O Hf O Hf Hf Hf Hf O Hf O O Hf O O O Hf Hf Hf O O O O O O O O O O O O Hf Hf O Hf Hf O O O Hf O O Hf O O O O O Hf O O O O O O Hf O O Hf O O O O Hf O Ho U Ho U O O O Ho O O Ho Ho O O O O O O O O O Ho", "tags": "00000010100110011001011100111000000101111111001101010010101110101011111111121122221111221121212211222221111222121122121111112121212212212211222211111111111111111111111", "positions_angstrom": [[5.554, 1.892, 6.464], [6.562, 4.452, 5.956], [10.26, 9.547, 7.902], [0.335, 1.472, 9.02], [4.855, 10.169, 7.829], [3.696, 0.195, 5.488], [9.801, 4.12, 12.035], [0.95, 10.071, 5.575], [0.767, 8.412, 12.679], [6.982, 8.707, 7.93], [5.445, 3.518, 6.758], [3.231, 7.252, 13.791], [4.808, 3.45, 16.471], [2.313, 3.588, 6.392], [0.058, 5.784, 8.167], [3.609, 6.723, 9.636], [3.424, 3.654, 11.84], [0.138, 5.9, 6.553], [1.889, 1.726, 8.624], [4.318, 7.396, 12.533], [4.656, 7.613, 8.734], [2.059, 6.896, 9.18], [0.026, 5.55, 12.374], [8.036, 3.791, 9.91], [2.177, 0.62, 5.948], [10.296, 10.442, 9.23], [7.243, 4.399, 12.33], [2.059, 0.08, 12.467], [8.289, 1.989, 11.803], [8.821, 9.131, 5.871], [3.919, 3.954, 6.3], [5.776, 3.847, 8.348], [0.394, 7.495, 6.203], [2.238, 0.575, 7.556], [6.264, 9.827, 5.688], [5.841, 9.869, 11.739], [7.304, 8.705, 6.316], [4.846, 4.056, 14.923], [0.848, 5.874, 9.582], [1.561, 5.354, 12.888], [8.834, 0.101, 9.942], [6.377, 5.739, 10.288], [3.584, 7.417, 11.116], [2.919, 3.854, 10.36], [7.601, 5.665, 6.398], [6.919, 4.729, 9.152], [8.559, 0.449, 11.505], [5.093, 8.809, 12.756], [7.612, 5.646, 8.021], [3.813, 5.093, 9.663], [9.173, 5.46, 5.952], [9.86, 10.378, 12.29], [2.057, 3.175, 7.94], [10.387, 9.056, 6.359], [0.838, 9.7, 10.225], [5.102, 0.3, 6.344], [6.705, 5.878, 11.892], [5.566, 8.991, 8.694], [1.411, 4.44, 10.116], [0.844, 9.764, 11.83], [8.367, 3.581, 11.502], [7.103, 7.134, 5.861], [5.26, 6.117, 12.599], [1.957, 2.213, 5.526], [2.386, 5.827, 14.187], [1.336, 4.87, 6.042], [5.88, 9.335, 10.221], [7.657, 7.105, 12.213], [5.214, 0.82, 11.778], [-0.012, 6.349, 10.909], [2.835, 2.173, 9.907], [7.437, 9.981, 12.218], [4.903, 4.088, 18.466], [10.53, 1.402, 14.36], [1.274, 8.164, 20.126], [1.431, 8.401, 22.322], [9.863, 6.267, 13.685], [8.452, 5.572, 19.791], [8.431, 7.035, 23.798], [10.181, 5.736, 23.427], [4.934, 3.152, 22.325], [4.934, 7.032, 23.794], [10.195, 6.703, 19.625], [8.401, 2.889, 20.136], [3.001, 1.318, 16.449], [8.495, 9.406, 18.613], [6.679, 10.985, 23.424], [6.684, 5.739, 23.425], [1.377, 10.825, 19.957], [6.744, 1.473, 19.771], [6.68, 9.512, 22.032], [10.08, 2.768, 18.228], [1.43, 3.15, 22.326], [4.995, 5.587, 19.96], [1.43, 9.841, 23.847], [8.429, 1.783, 23.802], [10.164, 6.904, 15.955], [10.185, 1.512, 19.802], [10.179, 10.986, 23.425], [3.182, 4.262, 22.041], [10.182, 4.262, 22.039], [8.428, 9.842, 23.844], [4.935, 4.592, 23.852], [6.909, 10.583, 18.208], [10.076, 10.656, 18.156], [4.981, 8.116, 20.02], [10.004, 5.452, 17.712], [4.928, 1.783, 23.797], [10.181, 9.512, 22.035], [3.181, 9.513, 22.035], [3.014, 8.167, 18.234], [8.431, 8.4, 22.32], [3.176, 6.712, 19.637], [8.476, 10.811, 20.109], [4.93, 8.401, 22.32], [3.182, 5.736, 23.427], [1.433, 2.855, 20.158], [1.432, 7.031, 23.795], [8.204, 7.466, 15.452], [6.704, 6.67, 19.724], [1.381, 5.654, 19.755], [4.946, 8.484, 16.497], [1.386, 9.458, 18.431], [3.371, 4.603, 14.574], [8.432, 4.593, 23.852], [8.513, 8.122, 20.172], [10.178, 6.983, 21.84], [4.936, 2.846, 20.192], [8.431, 3.15, 22.327], [6.672, 2.767, 18.212], [1.431, 4.59, 23.855], [3.174, 1.734, 21.84], [6.904, 8.029, 18.179], [3.181, 6.985, 21.841], [10.177, 1.734, 21.842], [3.14, 1.507, 19.819], [4.931, 9.84, 23.848], [6.678, 1.734, 21.841], [8.412, 4.052, 18.266], [4.976, 10.813, 19.825], [1.428, 1.782, 23.799], [6.683, 6.984, 21.837], [6.684, 4.263, 22.038], [3.18, 10.988, 23.425], [3.256, 2.705, 18.241], [9.008, 8.251, 13.38], [4.974, 9.486, 18.139], [6.413, 6.855, 16.222], [10.057, 1.613, 16.137], [8.47, 3.22, 16.333], [3.344, 5.362, 18.101], [3.22, 0.721, 14.638], [3.65, 1.747, 12.721], [3.091, 10.656, 18.258], [6.634, 5.361, 17.952], [6.573, 1.972, 16.012], [1.475, 4.119, 18.15], [8.38, 11.116, 15.868], [4.969, 11.119, 16.744], [10.177, 8.048, 17.95], [5.945, 5.192, 15.026], [10.525, 8.636, 15.164], [5.281, 2.673, 14.194], [1.511, 6.243, 15.492], [1.398, 2.653, 16.358], [1.536, 10.36, 16.449], [1.963, 9.343, 14.403]]}, "notes_on_the_results": {"known_limit": "Where our DFT code holds a lanthanide's 4f shell in the core, it uses pslibrary's PAW files with an added f projector. That projector was set by agreement with VASP, so a repeat in VASP isn't wholly independent. "}, "run_times": ["melt and quench of 2 cells with the learned potential PET-MAD, 64 runs (167 atoms): 2,405 to 5,706 s each on 4 vCPUs (AMD EPYC, Intel Xeon).", "r²SCAN relaxation in our DFT code, 128 runs (167 atoms): 357 to 2,439 s each on 16 vCPUs (AMD EPYC, Intel Xeon).", "HSE06 single point in our DFT code, 4 runs (167 atoms): 671 to 1,507 s each on 16 vCPUs (AMD EPYC, Intel Xeon)."]}